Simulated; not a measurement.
{"formula": "IrBr2Cl", "space_group": "C2/m", "property": "electric field gradients and quadrupole couplings", "method": {"name": "r²SCAN+rVV10", "program": "dft", "known_error": "These runs use's own PAW data, which differ from the ground state's."}, "notes": ["The gradients are for atoms at rest. Vzz is the tensor's principal value of largest size. A coupling is the size of eQVzz/h, for the isotope's tabulated quadrupole moment Q (Stone, IAEA, INDC(NDS)-0833, 2021).", "Spin–orbit coupling is left out, which can move the gradients at and beside Ir. In our tests it moved some heavy elements' by next to nothing, and Bi's in Bi₂Se₃ by over half.", "The remaining notes are on the crystal's structure and ground state.", "In our tests on compounds of Rh, Ir, Pd, Pt or Au with oxygen or a halogen, the gap in r²SCAN+rVV10 was typically 30 to 50% narrower than HSE06's, which may itself be too wide."], "values": {"sites": {"Ir": {"Vzz_1e21_V_per_m2": 3.35, "asymmetry": 0.19, "Vzz_axis": "at 57° to its shortest bond (to Cl)", "isotope": "191Ir", "quadrupole_coupling_size_MHz": 66.2, "highest_NQR_line_MHz": 33.3}, "Br": {"Vzz_1e21_V_per_m2": -47.3, "asymmetry": 0.33, "isotope": "79Br", "quadrupole_coupling_size_MHz": 353, "highest_NQR_line_MHz": 180}, "Cl": {"Vzz_1e21_V_per_m2": -21.2, "asymmetry": 0.43, "isotope": "35Cl", "quadrupole_coupling_size_MHz": 42.0, "highest_NQR_line_MHz": 21.6}}}, "structure": {"cell": {"a": 6.313, "b": 10.705, "c": 6.25, "beta": 108.6}, "sites": [["Ir", "4g", 0, 0.1641, 0], ["Br", "8j", 0.2462, 0.3269, 0.2336], ["Cl", "4i", 0.2123, 0, 0.2215]], "relaxed_in": "r²SCAN+rVV10", "starting_structure": "a calculated one from the Open Quantum Materials Database"}, "ground_state": {"method": "r²SCAN+rVV10", "program": "dft", "energy_above_hull_meV_per_atom": 6, "magnetic_order": "none"}, "notes_on_the_results": {"notes": ["By Löwdin's projections in the DFT code, Ir's d orbitals hold 7.76 electrons, and dxy + dx²−y² − (dxz + dyz)/2 − dz² is −0.01, with z along the axis of Vzz. These counts move charge from anions to cations, so they compare only between sites with like neighbours, and to about 0.03 electron. A positive imbalance makes Vzz more positive, but uneven p orbitals, which aren't counted, often outweigh it.", "The gradient at Ir is less sure than the known error says."]}, "run_times": {"this_property": ["r²SCAN+rVV10 single point with electric field gradients (8 atoms, 192 k-points): 27 s on 4 vCPUs (Intel Xeon).", "r²SCAN+rVV10 single point (8 atoms, 192 k-points): 31 s on 4 vCPUs (Intel Xeon).", "Together these used 3.9 vCPU-minutes."]}}